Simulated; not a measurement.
{"formula": "CsGeI3", "space_group": "R3m", "property": "an insulator's quasiparticle gap, as photoemission measures it", "method": {"name": "G₀W₀, starting from the crystal as relaxed in r²SCAN+rVV10", "program": "dft", "settings": {"start": "PBE"}, "as_run": ["G₀W₀ from PBE, by the DFT code, on the structure that r²SCAN+rVV10 relaxed in the DFT code, with the screening's full dependence on frequency and without spin–orbit coupling or phonons."], "by_quantity": ["band gap, least direct gap: G₀W₀ from PBE"], "in_general": "One step of many-body perturbation theory corrects a starting functional's band edges for screened exchange and correlation. Excitons, phonons and spin–orbit coupling, which usually lower absorption edges, are left out. Started from r²SCAN it averaged 0.1 eV above 24 simple solids' measured gaps, and started from HSE06 0.3, scattering by 0.2. From r²SCAN, shallow filled d levels left gaps too narrow, by 1.4 eV in CuCl and 0.5 in ZnO, probably partly because our basis is incomplete. The DFT code calculates the quasiparticle levels. Our own scripts extrapolate them in plane waves and k-points, interpolate the corrections onto the crystal's denser bands, and for heavy atoms may estimate spin–orbit coupling from its effect in r²SCAN.", "caveats": ["One step of GW depends on its start. From PBE it usually leaves gaps too narrow, most with shallow filled d levels, or where it more than doubles PBE's gap."]}, "notes": ["G₀W₀ from PBE, by the DFT code, on the structure that r²SCAN+rVV10 relaxed in the DFT code, with the screening's full dependence on frequency and without spin–orbit coupling or phonons."], "values": {"band_gap_by_G₀W₀_from_PBE_in_eV": 1.29, "least_direct_gap_by_G₀W₀_from_PBE_in_eV": 1.29, "excess_of_the_least_direct_gap_over_the_band_gap_by_G₀W₀_from_PBE_in_eV": 0}, "structure": {"cell": {"a": 8.322, "c": 10.51}, "sites": [["Cs", "3a", 0, 0, 0], ["Ge", "3a", 0, 0, 0.4682], ["I", "9b", 0.1657, 0.8343, 0.3367]], "relaxed_in": "r²SCAN+rVV10", "starting_structure": "a measured one from the Crystallography Open Database"}, "notes_on_the_results": {"notes": ["Band gap by G₀W₀: 1.29 eV, direct, at the zone-boundary point k = (0, 0, 1.5). Here k is in the reciprocal axes of the conventional cell.", "In PBE, G₀W₀'s two edge states lie 0.74 eV apart. With bare exact exchange in place of PBE's exchange and correlation they would lie 4.3 eV apart, so screening takes back 3.0 eV. The quasiparticles' weights Z are 0.75 at the top and 0.75 at the bottom.", "Convergence: 128 k-points, with the screening and the empty bands cut off at 100 eV, give an unconverged 1.17 eV. Extrapolating the mesh, from 64 and 128 points, changes that by −0.02 eV. Extrapolating the basis, by runs with harder PAW files and cutoffs of up to 260 eV on a coarser mesh, and by a remainder that is fitted to higher cutoffs in small cells, changes it by +0.14 eV. The numerical error is about ±0.06 eV, mostly from the basis.", "Spin–orbit coupling narrows r²SCAN's gap by 0.11 eV."], "on_the_method": {"caveats": ["The numerical error is about ±0.06 eV, mostly from the basis."], "uncertainty_of_the_calculation": {"band gap": "0.06 eV"}}}, "run_times": {"this_calculation": ["G₀W₀@PBE quasiparticle energies with their ground state, 5 runs (5 atoms): from 20 s (2 k-points, 550 bands, 105 eV screening cutoff) to 4.0 min (2 k-points, 2,037 bands, 260 eV screening cutoff) on 4 vCPUs, summing to 8.5 min.", "G₀W₀@PBE quasiparticle energies with their ground state, 2 runs (5 atoms, 514 bands, 100 eV screening cutoff): 7.8 min (4×4×4 k-mesh) and 27 min (128 k-points) on 16 vCPUs (Intel Xeon).", "r²SCAN+rVV10 single point with band energies (5 atoms, 108 k-points, bands at 19 k-points): 21 s on 4 vCPUs (Intel Xeon).", "r²SCAN single point, 2 runs (5 atoms): 8 s (54 k-points) and 11 s (196 k-points) on 4 vCPUs (Intel Xeon).", "r²SCAN single point with band energies, 4 runs (5 atoms, 108 k-points): from 6 s (bands at 2 k-points) to 27 s (bands at 101 k-points) on 4 vCPUs, summing to 51 s.", "r²SCAN+SOC single point with band energies (5 atoms, 80 k-points, with a search for the band edges over many further k-points): 56 s on 16 vCPUs (AMD EPYC).", "Together these used 10 vCPU-hours."]}}